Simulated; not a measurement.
{"formula": "InAlO3", "space_group": "P6_3/mmc", "property": "point defect", "of": {"defect": "interstitial H"}, "method": {"name": "HSE06 supercell at one k-point, with the atoms held where r²SCAN left them after a search in PBEsol, and corrected for its size", "program": "VASP 6.6.1, with our DFT code for the band gap and the permittivities, and pydefect 0.10.1 for the correction", "known_error": "Hydrogen's levels were 0.09 eV from measured ones on average in eight semiconductors, though in wide gaps it came out deep where a shallow state is also seen."}, "notes": ["Charges from +1 to −1 were calculated, in a supercell of 90 atoms whose images lie 9.8 Å apart. There, at one mean-value k-point, away from Γ, VASP relaxed twelve defect structures with PBEsol, and then, with r²SCAN, the best at each charge that the defect held. A relaxation stops, often at its first step in the second functional, once it is predicted to gain under 4 meV more in the first or 8 meV in the second, and that gain is counted. One that runs out of steps may have up to 50 meV left. The size correction (after Kumagai and Oba) uses a static permittivity of 8.9 to 11.7 by axis.", "Only its likeliest places were calculated, so a lower one may have been missed. Only the nearest neighbours are listed, so longer bonds may be left out.", "The remaining notes are on the crystal's structure and ground state.", "The gap in r²SCAN is typically 20 to 30% too narrow, by our tests."], "caution": "Some of these results are doubtful; see the notes after them.", "structure": {"cell": {"a": 3.251, "c": 11.871}, "sites": [["In", "2a", 0, 0, 0], ["Al", "2c", "1/3", "2/3", 0.25], ["O", "2b", 0, 0, 0.25], ["O", "4f", "1/3", "2/3", 0.0917]], "relaxed_in": "r²SCAN", "starting_structure": "a calculated one from the Materials Project"}, "values": {"host_band_gap_eV": 4.05, "stable_charges": [1, -1], "transition_levels": [{"charges": "+1/-1", "above_valence_band_eV": 3.74, "below_conduction_band_eV": 0.31}]}, "ground_state": {"method": "r²SCAN", "program": "our DFT code", "energy_above_hull_meV_per_atom": 32, "magnetic_order": "none"}, "notes_on_the_results": {"notes": ["VASP then ran HSE06 on three of the defect's structures and on the perfect cell, with the atoms held. Those are the states that were stable in r²SCAN or might become so, and the hybrid hasn't tested any other charge. The valence-band top is the perfect cell's highest level, moved by r²SCAN's step from its k-point to the true top, and the gap of 4.1 eV is HSE06's by our DFT code.", "As the Fermi level rises through the gap, the defect's charge goes from +1 to −1. (+1/−1) lies 3.74 eV above the valence-band top and 0.31 eV below the conduction-band bottom. It takes more than one electron at once (negative U), and there the charge 0 lies 0.27 eV higher by a hydrogen-like estimate.", "Counting from the valence-band top, the study from r²SCAN's energies, in the same gap, has (+1/−1) at 3.71 eV.", "At a charge of +1, it has 1 O at 0.98 Å. At a charge of −1, it has 3 Al at 1.73 Å and 3 O at 2.07 Å.", "HSE06 often makes so wide a gap too narrow, by a few tenths of an eV or, in the widest, by over 2 eV, so levels may lie further from one edge or both than is given, and one just inside the true gap may be missed.", "The remaining notes are on the crystal's structure and ground state.", "An estimate puts this formula's other structure higher. It rests on a stored DFT result in our DFT code's r²SCAN+rVV10, shifted by a fit to the scale of our DFT code's r²SCAN. Only the shift depends on a structure that a learned potential relaxed."]}, "run_times": {"this_property": ["Our DFT code, r²SCAN single point (10 atoms, 98 k-points): 3 s on 4 vCPUs (AMD EPYC 9R45).", "Our DFT code, HSE06 single point with band energies (10 atoms, 72 k-points, bands at 1 k-point): 7 s on 16 vCPUs (AMD EPYC).", "Our DFT code, r²SCAN single point with band energies (10 atoms, 243 k-points, bands at 4 k-points): 6 s on 4 vCPUs (AMD EPYC 7R13).", "Our DFT code, r²SCAN DFPT Γ-point phonons, permittivity and Born charges with their ground state (10 atoms, 98 k-points, further k-points of its own for the field's response): 20 s on 4 vCPUs (AMD EPYC 9R45).", "pydefect, finite-size charge corrections, 15 runs: 2 to 4 s each on 4 vCPUs, summing to 35 s.", "Its runs, timed or not, include those on the perfect crystal, and the semilocal search for the defect's structures."]}}